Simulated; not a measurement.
{"formula": "Ba3MgSb2O9", "space_group": "P-3m1", "property": "Bader charges", "method": {"name": "r²SCAN, with Bader's analysis of the density", "program": "our DFT code", "known_error": "In our tests on over 100 crystals, our DFT code's and VASP's mean charges of an element differed by 0.01 e in the median, and by about 0.3 e at most, in perchlorates, where our DFT code's match a calculation with all the electrons."}, "notes": ["A Bader charge is not an oxidation state: in a salt it's usually smaller, and in an alloy it also counts how the atoms share the space.", "Our own script averages the atoms' charges, and gives any maximum of the density on a bond between two like atoms of a non-metal or metalloid to those atoms.", "The values leave out spin–orbit coupling.", "The remaining notes are on the crystal's structure and ground state.", "The gap in r²SCAN is typically 20 to 30% too narrow, by our tests."], "values": {"mean_charges_e": {"Ba": 1.58, "Mg": 1.78, "Sb": 3.01, "O": -1.4}, "mean_basin_volumes_Å3": {"Ba": 21.2, "Mg": 4.7, "Sb": 8.9, "O": 13.2}}, "structure": {"cell": {"a": 5.775, "c": 7.094}, "sites": [["Ba", "1a", 0, 0, 0], ["Ba", "2d", "1/3", "2/3", 0.3423], ["Mg", "1b", 0, 0, 0.5], ["Sb", "2d", "1/3", "2/3", 0.8265], ["O", "3e", 0.5, 0, 0], ["O", "6i", 0.1706, 0.8294, 0.6763]], "relaxed_in": "r²SCAN", "starting_structure": "a calculated one from the Open Quantum Materials Database"}, "ground_state": {"method": "r²SCAN", "program": "our DFT code", "energy_above_hull_meV_per_atom": 7, "magnetic_order": "none"}, "notes_on_the_results": {"notes": ["The remaining notes are on the crystal's structure and ground state.", "The crystal lies 7 meV per atom above another structure of this formula, a measured one (COD 4000604) in space group P6_3/mmc."]}, "run_times": {"this_property": ["Our DFT code, r²SCAN single point with Bader charges (15 atoms, 243 k-points): 18 s on 4 vCPUs (AMD EPYC)."]}}